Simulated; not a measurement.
{"film": "organosilicate glass (SiCOH) with one methyl group to each Si", "guest": "Be", "charge": "0", "method": "Plane-wave PAW DFT in our DFT code, at Γ, in fixed periodic cells with one added atom of the guest. Many starts were proposed by a learned potential, and r²SCAN found every structure here, with a cutoff of 330 eV, coarse grids and a held total spin. Energies are single points at those structures, with a free spin and the program's search for lower electronic states, in r²SCAN, r²SCAN+rVV10 and PBEsol at 570 eV, and in HSE06 and DD-PBE0 at 510 eV. (The cutoffs are smooth, and the program's warnings quote their upper ends, 10% higher.) Another method may prefer another site, spin or path than r²SCAN's. DD-PBE0 is PBE0 with 1/ε∞ of exact exchange, here 0.47. A full shell with a wide gap was tested for a magnetic state only in r²SCAN. There is no spin–orbit coupling, and no thermal or zero-point term. A cell's highest filled and lowest empty Kohn–Sham levels are given where they lie at the guest, shifted for its images, which can put them outside the gap.", "cells": "The film is modelled by 5 periodic cells, with no surface, which were chosen from 12 for a low energy and a wide gap. Each was built from chosen groups, with no dangling bond, by Wooten, Winer and Weaire's bond switching on our own rough springs, at a chosen 1.3 g/cm³, so its chemistry is assumed, and a deposited film has more defects. The learned potential PET-MAD-S 1.6 then relaxed each, with or without a brief anneal, and kept whichever of 70 or more local disturbances lowered it, and r²SCAN+rVV10 relaxed it to zero stress. This record uses 3 of them.", "check_against_measurements": "This film and charge haven't been checked. In the method's main check, which it missed, singly charged ions' barriers in SiO₂ and As₂Se₃ were about a quarter too low. Six looser comparisons were from 56% too low to 31% too high, and four disputed or doubtful measurements were missed by factors of 2 to 9.", "known_errors": "Cells' barriers scatter by a median 21% of their mean. A missed chain leaves a barrier too high, and a missed site too low. Searched twice as hard from another seed, 11 barriers under 2.8 eV moved by a mean of 7% (37% at worst). Higher ones are usually too high: 11 moved by a mean of 12% (39% at worst), mostly downwards. The RPA, at r²SCAN's structures, differed from 113 full shells' barriers by a mean of 4%, and VASP's r²SCAN from 14 barriers by 1%. In cells four times as large, 9 barriers at charge +1 moved by a mean of 1.4%, and 3 other saddles weren't found again. Real films have rarer and deeper traps, and other defects, than a few small cells do.", "film_alone": {"atoms_in_a_cell": {"Si": 22, "C": 22, "O": 33, "H": 66}, "density_g_per_cm3": 1.5, "r²SCAN_permittivity_at_Γ_as_a_median_of_three_cells": {"static": 3.07, "optical": 2.14}, "gap_at_Γ_eV": {"r²SCAN": 6.06, "r²SCAN+rVV10": 5.91, "PBEsol": 5.47, "HSE06": 6.88, "DD-PBE0": 9.55}}, "definitions": "A cell's barrier is the highest top on the lowest chain of hops found that takes the guest from its lowest site to a site at least 10 Å away, and counts from the lowest site. The search, in r²SCAN, pulled the guest from the low sites in many directions, ran elastic bands between some of them, converged the saddles that mattered, and relaxed to both sides of each. The other methods were run only at the first site and r²SCAN's one or two highest tops, so they can miss their own highest. It's that atom's own barrier, with no field and no other defect. The charge is the whole cell's, and the barrier has no correction for its images. The film's strain energy is that of its atoms as they stand, with the guest taken away, over the untouched film. Its lasting change compares the last site with the first, each emptied and relaxed. Two of the film's atoms count as bonded up to 0.33 Å over their covalent radii's sum, unless both are Si, Ge, B or P and they share two or more N, O or C neighbours. A bond is listed as broken or made only if their distance also changes by over 0.5 Å, and a metal's contacts with metals, Si or Ge aren't listed.", "this_charge's_mean_energy_over_the_stablest_at_mid-gap_eV": {"r²SCAN": 0.0, "HSE06": 0.0}, "mean_barrier_eV": {"r²SCAN": 2.91, "r²SCAN+rVV10": 2.85, "PBEsol": 2.8, "HSE06": 2.99, "DD-PBE0": 2.98}, "methods_spread_percent_of_r²SCAN's": 7, "methods_agree_on_the_cells'_order": true, "rates": {"about": "log₁₀ of the rate a second of such a move, from each method's mean barrier, with an assumed prefactor of 10¹³ a second, no field, and the film and the charge unchanged. An error of 0.2 eV is 1.5 powers of ten at 400 °C.", "100 °C": {"r²SCAN": -26.3, "r²SCAN+rVV10": -25.5, "PBEsol": -24.8, "HSE06": -27.4, "DD-PBE0": -27.2, "r²SCAN's_slowest_and_fastest_cells": [-33.0, -21.6]}, "400 °C": {"r²SCAN": -8.8, "r²SCAN+rVV10": -8.3, "PBEsol": -8.0, "HSE06": -9.4, "DD-PBE0": -9.3, "r²SCAN's_slowest_and_fastest_cells": [-12.5, -6.2]}}, "by_cell": {"cell 1": {"search": "6 paths that a learned potential proposed, 237 pulls (42 of them drawing together atoms of the film that had lost a bond) and 10 bands met 201 sites and 30 converged saddles, in 14,743 force calls, of which the last 4,143 gained little or nothing.", "barrier_eV": {"r²SCAN": 2.56, "r²SCAN+rVV10": 2.49, "PBEsol": 2.46, "HSE06": 2.69, "DD-PBE0": 2.69}, "r²SCAN": {"lowest_site": {"film's_bonds_changed": {"broken": {"Si–O": 2, "C–H": 1}, "made": {"Si–H": 1, "Si–C": 1}}, "neighbours_Å": "O 1.47, O 1.48, O 1.72", "guest's_Bader_charge_e": 1.76, "cell's_moment_μB": 0, "film's_strain_energy_eV": 9.61, "atoms_within_3.6_Å_of_the_guest_xyz": "O 1.41 -0.41 0.02; O -1.12 -0.18 -0.95; O -0.36 0.95 1.39; H -0.89 2.70 -0.30; Si -1.31 2.32 1.06; Si 0.37 0.47 2.83; Si 2.40 -1.61 -0.33; Si -2.60 -0.64 -1.34; O 0.33 -1.14 2.79; O 1.56 -3.02 -0.38; H -2.83 -1.92 0.70; H -0.05 2.16 -2.78; O 1.87 1.05 2.82; O -2.86 1.85 1.11"}, "highest_top": {"distance_from_the_lowest_site_Å": 2.1, "film's_bonds_changed_since_then": {"broken": {"Si–H": 1, "Si–C": 1}, "made": {"Si–O": 2}}, "neighbours_Å": "H 1.35, O 1.56, O 1.63", "guest's_Bader_charge_e": 1.73, "cell's_moment_μB": 0, "highest_filled_level": {"over_the_film's_valence_edge_eV": 2.96, "share_on_the_guest": 0.0}, "film's_strain_energy_eV": 6.78, "atoms_within_3.6_Å_of_the_guest_xyz": "H -0.30 0.59 1.17; O -1.06 -0.67 -0.94; O 1.50 -0.56 -0.31; H 0.78 -0.82 2.29; O -1.64 1.75 -0.99; O 1.95 1.94 0.34; Si -1.52 -2.26 -0.52; Si -2.44 0.33 -1.28; Si 2.74 0.56 0.08; O 0.07 -2.79 -0.46; Si 1.57 -2.26 -0.65; H -1.88 -1.87 1.86; H 0.92 0.36 -3.27; Si -1.73 3.05 -0.02; O -0.19 3.51 0.27; Si 1.20 3.23 1.04"}, "hops": [{"top_eV": 1.46, "top_is": "the highest point of a pull or a band, as no saddle converged", "neighbours_at_the_top_Å": "O 1.48, O 1.57, O 1.65", "next_site_eV": 0.64, "neighbours_there_Å": "O 1.45, O 1.45, H 1.64", "guest_moves_Å": 1.3, "film's_largest_move_Å": 3.4, "lesser_sites_passed": 1}, {"top_eV": 1.92, "top_is": "the highest point of a pull or a band, as no saddle converged", "neighbours_at_the_top_Å": "H 1.47, O 1.47, O 1.50", "next_site_eV": 0.11, "neighbours_there_Å": "O 1.48, O 1.48, O 1.73", "guest_moves_Å": 1.5, "film's_largest_move_Å": 2.9, "lesser_sites_passed": 2}, {"top_eV": 2.4, "top_is": "the highest point of a pull or a band, as no saddle converged", "neighbours_at_the_top_Å": "O 1.47, O 1.57, H 1.61", "next_site_eV": 0.7, "neighbours_there_Å": "H 1.38, O 1.50, O 1.77, O 1.90", "guest_moves_Å": 0.8, "film's_largest_move_Å": 2.4}, {"top_eV": 2.56, "neighbours_at_the_top_Å": "H 1.35, O 1.56, O 1.63", "next_site_eV": 0.69, "neighbours_there_Å": "H 1.37, O 1.68, C 1.73", "guest_moves_Å": 5.4, "film's_largest_move_Å": 6.4, "lesser_sites_passed": 7}, {"top_eV": 2.41, "neighbours_at_the_top_Å": "H 1.34, H 1.37", "next_site_eV": 0.91, "neighbours_there_Å": "H 1.37, C 1.73, O 1.76", "guest_moves_Å": 1.3, "film's_largest_move_Å": 4.3, "lesser_sites_passed": 1}, {"top_eV": 1.74, "neighbours_at_the_top_Å": "H 1.32, C 1.69", "next_site_eV": 1.58, "neighbours_there_Å": "H 1.31, C 1.67", "guest_moves_Å": 4.0, "film's_largest_move_Å": 5.8, "lesser_sites_passed": 4}], "film's_bonds_changed_at_the_end": {"broken": {"Si–H": 1, "Si–C": 1, "C–H": 1}, "made": {"Si–O": 2, "C–H": 1}}, "lasting_change_in_the_film_eV": -6.56}}, "cell 2": {"search": "8 paths that a learned potential proposed, 243 pulls (43 of them drawing together atoms of the film that had lost a bond) and 7 bands met 209 sites and 43 converged saddles, in 16,819 force calls, of which the last 3,969 gained little or nothing.", "barrier_eV": {"r²SCAN": 2.75, "r²SCAN+rVV10": 2.71, "PBEsol": 2.65, "HSE06": 2.86, "DD-PBE0": 2.91}, "r²SCAN": {"lowest_site": {"film's_bonds_changed": {"broken": {"Si–O": 1, "C–H": 1}, "made": {"Si–H": 1}}, "neighbours_Å": "O 1.47, C 1.72, O 1.75", "guest's_Bader_charge_e": 1.74, "cell's_moment_μB": 0, "highest_filled_level": {"over_the_film's_valence_edge_eV": 0.83, "share_on_the_guest": 0.14}, "film's_strain_energy_eV": 7.53, "atoms_within_3.6_Å_of_the_guest_xyz": "O 1.21 -0.78 0.27; C -0.49 1.55 0.55; O -1.20 -0.89 -0.92; H 0.32 1.93 1.19; H -1.37 1.46 1.19; O 0.48 0.27 -2.46; Si -0.68 -0.84 -2.53; H 2.57 1.40 -0.04; Si 2.16 -1.84 0.96; Si -2.28 -1.95 -0.19; Si -0.85 2.81 -0.70; H -0.91 -0.50 2.97; H 0.48 0.57 3.19; O -1.36 -3.07 0.50; O -3.09 -1.18 0.98; O 0.17 2.83 -1.98; Si 0.99 1.78 -2.89"}, "highest_top": {"distance_from_the_lowest_site_Å": 8.9, "film's_bonds_changed_since_then": {"broken": {"Si–H": 1, "C–H": 1}, "made": {"Si–O": 1, "C–H": 1}}, "neighbours_Å": "H 1.35, O 1.64, O 1.82, O 1.98", "guest's_Bader_charge_e": 1.73, "cell's_moment_μB": 0, "film's_strain_energy_eV": 6.76, "atoms_within_3.6_Å_of_the_guest_xyz": "H 1.04 0.84 -0.15; O -1.29 -0.63 -0.80; O -1.26 0.62 1.16; O 0.63 -1.87 -0.18; Si -2.33 -0.53 0.50; Si -0.63 -2.19 -1.28; H -0.56 2.51 -1.34; H 3.11 -0.38 -0.53; O -0.07 -1.69 -2.73; H -1.34 -2.23 1.90; Si -1.54 2.00 2.08; Si 2.14 -2.56 -0.18; H 0.78 2.78 1.88; C -2.36 -1.88 1.72"}, "hops": [{"top_eV": 1.57, "top_is": "the highest point of a pull or a band, as no saddle converged", "neighbours_at_the_top_Å": "O 1.63, H 1.64, O 1.70, C 1.76", "next_site_eV": 0.55, "neighbours_there_Å": "H 1.36, O 1.70, C 1.73", "guest_moves_Å": 3.8, "film's_largest_move_Å": 4.5, "lesser_sites_passed": 2}, {"top_eV": 1.89, "neighbours_at_the_top_Å": "H 1.43, H 1.48, O 1.74, C 1.77", "next_site_eV": 1.02, "neighbours_there_Å": "O 1.75, C 1.76, C 1.77", "guest_moves_Å": 1.3, "film's_largest_move_Å": 2.6}, {"top_eV": 1.92, "neighbours_at_the_top_Å": "H 1.44, H 1.49, O 1.75, C 1.78", "next_site_eV": 0.45, "neighbours_there_Å": "H 1.36, O 1.71, C 1.73", "guest_moves_Å": 1.7, "film's_largest_move_Å": 3.3, "lesser_sites_passed": 1}, {"top_eV": 1.45, "top_is": "the highest point of a pull or a band, as no saddle converged", "neighbours_at_the_top_Å": "H 1.32, C 1.67", "next_site_eV": 0.81, "neighbours_there_Å": "H 1.35, O 1.68, C 1.70", "guest_moves_Å": 3.3, "film's_largest_move_Å": 3.1, "lesser_sites_passed": 2}, {"top_eV": 2.75, "neighbours_at_the_top_Å": "H 1.35, O 1.64, O 1.82, O 1.98", "next_site_eV": 0.43, "neighbours_there_Å": "H 1.37, O 1.48, O 1.62", "guest_moves_Å": 5.7, "film's_largest_move_Å": 6.7, "lesser_sites_passed": 5}, {"top_eV": 1.49, "neighbours_at_the_top_Å": "H 1.34, O 1.43", "next_site_eV": 1.34, "neighbours_there_Å": "H 1.36, O 1.47, O 1.73", "guest_moves_Å": 2.3, "film's_largest_move_Å": 2.2, "lesser_sites_passed": 1}], "film's_bonds_changed_at_the_end": {"broken": {"Si–O": 1, "Si–H": 1, "C–H": 1}, "made": {"Si–C": 1, "Si–O": 1, "C–H": 1}}, "lasting_change_in_the_film_eV": -0.93}}, "cell 3": {"search": "7 paths that a learned potential proposed, 273 pulls (35 of them drawing together atoms of the film that had lost a bond) and 9 bands met 200 sites and 38 converged saddles, in 20,913 force calls, of which the last 8,089 gained little or nothing.", "barrier_eV": {"r²SCAN": 3.41, "r²SCAN+rVV10": 3.36, "PBEsol": 3.29, "HSE06": 3.42, "DD-PBE0": 3.34}, "r²SCAN": {"lowest_site": {"film's_bonds_changed": {"broken": {"Si–O": 2}, "made": {"Si–Si": 1}}, "neighbours_Å": "O 1.48, O 1.51, O 1.68", "cell's_moment_μB": 0, "film's_strain_energy_eV": 9.57, "atoms_within_3.6_Å_of_the_guest_xyz": "O 1.04 0.50 0.92; O 0.03 -1.08 -1.05; O -1.40 0.93 -0.08; Si 0.31 -0.55 -2.54; H 0.90 -1.84 1.76; O -0.54 0.89 -2.62; Si -1.86 1.25 -1.72; Si -1.98 1.62 1.35; H -0.40 0.46 2.84; Si 1.97 1.67 1.48; C -1.47 0.59 2.78; H 2.53 0.40 -2.09; H -1.94 -0.40 2.71; H 3.07 -1.51 -0.04; O 1.75 3.02 0.55; C 2.11 -0.27 -2.83"}, "highest_top": {"distance_from_the_lowest_site_Å": 4.1, "film's_bonds_changed_since_then": {"broken": {"Si–Si": 1}, "made": {"Si–O": 2}}, "neighbours_Å": "O 1.63", "guest's_Bader_charge_e": 0.41, "cell's_moment_μB": 0.0, "guest's_Hirshfeld_moment_μB": 0.06, "highest_filled_level": {"over_the_film's_valence_edge_eV": 4.32, "share_on_the_guest": 0.58}, "film's_strain_energy_eV": 1.02, "atoms_within_3.6_Å_of_the_guest_xyz": "O -1.27 -1.01 0.19; O 1.00 -0.46 1.95; H -0.33 0.11 -2.69; Si -0.94 -2.63 -0.29; Si 2.50 -0.24 1.26; Si -2.81 -0.27 0.25; O 0.61 -2.88 0.01; H 2.68 1.41 -0.53; H -2.25 2.10 0.42; H -2.14 1.33 2.01; C -2.72 1.37 1.08; O 2.86 -1.53 0.31; H 2.27 2.15 1.00; C 2.92 1.40 0.53; O -1.30 -2.68 -1.85; Si 0.52 -0.13 3.49; O -3.37 -0.16 -1.26"}, "hops": [{"top_eV": 1.42, "top_is": "the highest point of a pull or a band, as no saddle converged", "neighbours_at_the_top_Å": "O 1.45, O 1.46", "next_site_eV": 0.01, "neighbours_there_Å": "O 1.48, O 1.51, O 1.69", "guest_moves_Å": 0.1, "film's_largest_move_Å": 0.6, "lesser_sites_passed": 2}, {"top_eV": 2.18, "neighbours_at_the_top_Å": "O 1.52, O 1.54, O 1.54, Si 2.54", "next_site_eV": 1.39, "neighbours_there_Å": "O 1.48, O 1.51, O 1.73", "guest_moves_Å": 0.7, "film's_largest_move_Å": 1.9}, {"top_eV": 2.52, "neighbours_at_the_top_Å": "O 1.47, O 1.63, O 1.67", "next_site_eV": 0.8, "neighbours_there_Å": "O 1.47, O 1.74, Si 2.21", "guest_moves_Å": 2.4, "film's_largest_move_Å": 2.2, "lesser_sites_passed": 2}, {"top_eV": 3.41, "neighbours_at_the_top_Å": "O 1.63", "next_site_eV": 2.84, "neighbours_there_Å": "none (the nearest is H at 2.94)", "guest_moves_Å": 4.4, "film's_largest_move_Å": 3.2, "lesser_sites_passed": 3}, {"top_eV": 3.12, "neighbours_at_the_top_Å": "none (the nearest is O at 2.27)", "next_site_eV": 2.95, "neighbours_there_Å": "O 1.64", "guest_moves_Å": 2.8, "film's_largest_move_Å": 1.3}, {"top_eV": 3.29, "neighbours_at_the_top_Å": "O 1.59", "next_site_eV": 2.89, "neighbours_there_Å": "O 1.65", "guest_moves_Å": 3.4, "film's_largest_move_Å": 1.9}], "film's_bonds_changed_at_the_end": {"broken": {"Si–Si": 1}, "made": {"Si–O": 2}}, "lasting_change_in_the_film_eV": -2.55}}}, "doubts": ["Some of these results are doubtful; see the notes after them."], "notes_on_the_results": {"doubts": ["At the highest top in cell 2, in r²SCAN, r²SCAN+rVV10, PBEsol and HSE06, an electron lies in the film, away from the guest."]}, "run_times": ["further relaxations at one charge, in r²SCAN at the searches' cutoff, in our DFT code, 3 runs (144 atoms): 85 to 114 s each on one H100.", "a stretch of the search for hops, in r²SCAN at the searches' cutoff, in our DFT code, 6 runs (144 atoms): 320 to 1,562 s each on one H100.", "searches for saddles and their ends with a learned potential, and not DFT, 6 runs (144 atoms): 774 to 945 s each on one shared H100.", "saddles from proposed paths, in r²SCAN at the searches' cutoff, in our DFT code, 3 runs (144 atoms): 150 to 217 s each on one H100.", "single points in r²SCAN, with the search for lower states, in our DFT code, 12 runs (143 to 144 atoms): 58 to 2,131 s each on 8 vCPUs (AMD EPYC 9755).", "single points in r²SCAN, then r²SCAN+rVV10, then PBEsol, with the search for lower states, in our DFT code, 8 runs (144 atoms): 77 to 620 s each on 8 vCPUs (AMD EPYC 9755).", "single points in HSE06, then DD-PBE0, with the search for lower states, in our DFT code, 8 runs (144 atoms): 15 to 44 s each on one H100.", "relaxations of the film with the guest taken out, in r²SCAN at the searches' cutoff, in our DFT code, 3 runs (143 atoms): 505 to 1,100 s each on 4 vCPUs (AMD EPYC 9755).", "bands that could complete a lower chain, in r²SCAN at the searches' cutoff, in our DFT code (144 atoms): 35 s on one H100."]}